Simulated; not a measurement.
{"formula": "LiCe2TiO6", "space_group": "P2_1/c", "property": "band gap", "method": {"name": "HSE06, without phonons or spin–orbit coupling", "program": "dft", "known_error": "We have no test on such magnets, and in our tests on 44 magnetic insulators of 3d metals HSE06 missed the measured gap by 0.7 eV on average."}, "notes": ["Whether the gap is direct is judged in the zone of the magnetic cell, which is twice as large as the crystal's primitive cell and folds its bands.", "The remaining notes are on the crystal's structure and ground state.", "r²SCAN+U can choose the wrong magnetic order, or give one to a crystal that really has none."], "caution": "The crystal's structure or ground state is in some doubt; see the notes after the results.", "values": {"band_gap_eV": 0.34, "gap_type": "direct", "least_direct_gap_eV": 0.34, "sizes_of_the_largest_moments_within_atomic_spheres_μB": {"Ce": 0.61}}, "structure": {"cell": {"a": 5.404, "b": 5.686, "c": 9.36, "beta": 124.59}, "sites": [["Li", "2a", 0, 0, 0], ["Ce", "4e", 0.2316, 0.0648, 0.7483], ["Ti", "2d", 0.5, 0, 0.5], ["O", "4e", 0.1519, 0.1821, 0.4467], ["O", "4e", 0.2601, 0.7086, 0.4396], ["O", "4e", 0.3696, 0.04, 0.2592]], "relaxed_in": "r²SCAN+U (U = 1 eV on Ce and 1.4 eV on Ti)", "starting_structure": "a calculated one from the Alexandria database"}, "ground_state": {"method": "r²SCAN+U", "program": "dft", "energy_above_hull_meV_per_atom": 46, "band_gap_eV": 0.06, "magnetic_order": "antiferromagnetic", "kind_of_order_is_decided_in_this_method": false}, "notes_on_the_results": {"notes": ["The remaining notes are on the crystal's structure and ground state.", "The magnetic order is undecided, since the lowest states are too close to rank with confidence."]}, "run_times": {"this_property": ["HSE06 single point with band energies, 3 runs (40 atoms, 16 k-points, spin-polarised): from 1.9 h to 2.4 h (both of those: bands at 1 k-point) on 32 vCPUs (Intel Xeon), summing to 6.5 h.", "PBEsol+U single point, with its SCF unconverged (40 atoms, 8 k-points, spin-polarised): 7.4 min on 4 vCPUs (Intel Xeon).", "PBEsol+U single point, 2 runs (40 atoms, 8 k-points, spin-polarised): 2.8 to 12 min each on 16 vCPUs (Intel Xeon).", "PBEsol+U search for the lowest filling of the orbitals (40 atoms, 8 k-points, spin-polarised, light settings): 15 min on 16 vCPUs (Intel Xeon).", "Together these used 217 vCPU-hours."]}}